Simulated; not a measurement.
{"formula": "Co2V2O7", "space_group": "P2_1/c", "property": "dielectric response", "method": {"name": "r²SCAN+U (U = 2.3 eV on Co and 1 eV on V) finite displacements for the vibrations and the Born charges, by forces and Berry phases, and HSE06 perturbation theory for the electronic permittivity, at 0 K, in its magnetic order", "program": "dft", "known_error": "In our tests of this method on magnetic insulators in which HSE06 gave a value, most of them with a U, the electronic permittivity was typically 5% from the measured one (12 crystals, whose mean errors reached 10%), and the static one typically 7% (15, many measured at room temperature, whose mean errors reached 21%)."}, "notes": ["Perturbation theory here doesn't take r²SCAN with spin, so the electronic permittivity is HSE06's, on the same structure.", "The indices and the reflectance, at normal incidence, hold well below the gap and above the vibrations, and the polarisability is by Clausius and Mossotti's relation. A single permittivity is a mean over directions, and the single index and the reflectance follow from the mean electronic permittivity. The principal indices are listed lowest first, and the birefringence is their spread.", "Tensors have x along a and y in the plane of a and b, and a Born tensor is that of the atom at its site's listed position, with a row for each direction of the field. An element's sites are numbered in the structure's order.", "The listed frequencies are harmonic, at Γ and transverse, with each degenerate set given once. Stability away from Γ wasn't calculated.", "The remaining notes are on the crystal's structure and ground state.", "In our tests on oxides, the gap in r²SCAN with a U missed measured ones by 0.5 eV on average, and was about as often too wide as too narrow.", "r²SCAN+U can choose the wrong magnetic order, or give one to a crystal that really has none."], "caution": "Some of these results are doubtful; see the notes after them.", "values": {"static_permittivity": 9.31, "electronic_permittivity": 4.48, "ionic_permittivity": 4.83, "refractive_index": 2.12, "principal_refractive_indices": [2.032, 2.157, 2.161], "birefringence": 0.129, "reflectance_below_the_gap": 0.128, "electronic_polarisability_Å3_per_formula_unit": 16.5, "static_permittivity_tensor": [[9.14, 0, 1.53], [0, 9.53, 0], [1.53, 0, 9.27]], "electronic_permittivity_tensor": [[4.38, 0, 0.26], [0, 4.67, 0], [0.26, 0, 4.4]], "born_charges_e": [{"site": "Co1", "mean": 2.5, "tensor": [[2.62, -0.19, -0.06], [0.04, 2.46, 0.05], [0.26, -0.4, 2.43]]}, {"site": "Co2", "mean": 2.54, "tensor": [[2.54, -0.27, 0.13], [0.18, 2.59, 0.51], [0.12, 0.7, 2.5]]}, {"site": "V1", "mean": 4.07, "tensor": [[3.6, 0.36, 0.32], [0.06, 4.24, -0.22], [0.43, -0.4, 4.36]]}, {"site": "V2", "mean": 3.96, "tensor": [[3.84, -0.2, 0.82], [0.35, 4.63, -0.43], [0.36, -0.73, 3.41]]}, {"site": "O1", "mean": -1.85, "tensor": [[-2.71, -0.93, -0.77], [-1.14, -1.46, -0.69], [-0.77, -0.58, -1.37]]}, {"site": "O2", "mean": -1.93, "tensor": [[-2.59, -1.4, -0.29], [-1.51, -2.18, -0.22], [-0.42, -0.37, -1.02]]}, {"site": "O3", "mean": -1.75, "tensor": [[-0.87, 0.21, 0.03], [0.36, -1.79, -0.83], [0.23, -1.23, -2.6]]}, {"site": "O4", "mean": -1.96, "tensor": [[-1.11, -0.65, 0.71], [-0.58, -2.16, 1.17], [0.59, 1.41, -2.6]]}, {"site": "O5", "mean": -1.45, "tensor": [[-0.75, -0.29, 0.22], [-0.38, -2.29, 1.05], [0.28, 0.59, -1.3]]}, {"site": "O6", "mean": -2.14, "tensor": [[-1.7, -0.79, -0.29], [-0.59, -2.52, -1.61], [-0.32, -1.52, -2.19]]}, {"site": "O7", "mean": -2.01, "tensor": [[-2.86, -1.13, -0.82], [-1.19, -1.54, -0.67], [-0.77, -0.56, -1.62]]}], "infrared_active_frequencies_cm-1": [102, 102, 115, 130, 131, 154, 160, 162, 168, 173, 185, 185, 195, 205, 206, 216, 223, 225, 243, 244, 248, 248, 259, 269, 275, 284, 285, 292, 295, 306, 313, 326, 336, 347, 349, 352, 360, 369, 381, 390, 390, 417, 427, 431, 447, 448, 458, 568, 584, 646, 659, 774, 778, 789, 811, 820, 821, 851, 855, 861, 883, 948, 949], "permittivity_that_each_adds": [0.03, 0.0, 0.01, 0.0, 0.0, 0.02, 0.05, 0.0, 0.04, 0.13, 0.0, 0.04, 0.29, 0.11, 0.02, 0.09, 0.05, 0.24, 0.3, 0.44, 0.14, 0.04, 0.07, 0.14, 0.07, 0.04, 0.01, 0.01, 0.03, 0.02, 0.06, 0.06, 0.07, 0.0, 0.01, 0.0, 0.08, 0.08, 0.04, 0.05, 0.01, 0.0, 0.08, 0.0, 0.02, 0.01, 0.0, 0.06, 0.01, 0.26, 0.39, 0.28, 0.18, 0.43, 0.07, 0.02, 0.01, 0.01, 0.0, 0.0, 0.03, 0.03, 0.05], "other_optical_frequencies_cm-1": [102, 103, 112, 116, 117, 128, 130, 135, 144, 155, 160, 166, 171, 173, 178, 182, 190, 207, 217, 221, 224, 227, 250, 263, 270, 274, 276, 282, 286, 290, 292, 297, 316, 322, 324, 336, 345, 358, 360, 371, 389, 391, 403, 405, 411, 412, 422, 430, 438, 447, 566, 591, 628, 634, 771, 787, 797, 809, 821, 850, 857, 870, 879, 884, 928, 956], "highest_polar_longitudinal_frequency_cm-1": 986}, "structure": {"cell": {"a": 6.61, "b": 8.365, "c": 9.477, "beta": 100.61}, "sites": [["Co", "4e", 0.1462, 0.1215, 0.4636], ["Co", "4e", 0.3058, 0.1118, 0.1798], ["V", "4e", 0.194, 0.0195, 0.8136], ["V", "4e", 0.3612, 0.7418, 0.031], ["O", "4e", 0.0281, 0.0798, 0.2471], ["O", "4e", 0.1484, 0.6224, 0.9943], ["O", "4e", 0.1727, 0.1305, 0.9596], ["O", "4e", 0.2521, 0.1418, 0.6834], ["O", "4e", 0.3235, 0.6258, 0.6515], ["O", "4e", 0.3922, 0.6305, 0.3769], ["O", "4e", 0.4291, 0.1287, 0.3972]], "relaxed_in": "r²SCAN+U (U = 2.3 eV on Co and 1 eV on V)", "starting_structure": "a measured one from the Crystallography Open Database"}, "ground_state": {"method": "r²SCAN+U", "program": "dft", "energy_above_hull_meV_per_atom": 0, "magnetic_order": "antiferromagnetic"}, "notes_on_the_results": {"notes": ["Those differ slightly, which adds to the error of any difference between the runs, and can by itself fail a check.", "Of the 4.83 that the ions add to the mean permittivity, 0.44 comes from the vibration at 244 cm⁻¹ (kinetic energy 58% O, 29% Co and 13% V) and 0.43 from that at 789 cm⁻¹ (66% O and 34% V). The lowest vibration that adds 0.1 or more is at 173 cm⁻¹ (39% O, 33% Co and 29% V), and adds 0.13. The polar vibrations' mean frequency, weighted by what each adds and taken over inverse squares, is 292 cm⁻¹. That leaves out those under 160 cm⁻¹, which together add only 0.07.", "The lowest optical vibration's kinetic energy is 52% Co, 26% O and 21% V, and the highest one's 75% O and 25% V.", "The structure's symmetry forbids piezoelectricity.", "A comparison in PBEsol, with a U of 3.32 eV on Co and 2.4 eV on V, on the crystal relaxed again, gave no result. One of its runs stopped before its end. That relaxation, and any run in PBEsol with phonons or Berry phases, count in this record's times, but not in its values."]}, "run_times": {"this_property": ["r²SCAN+U finite-difference Γ-point phonons with their ground state (44 atoms, 36 k-points, spin-polarised): 2.0 h on 16 vCPUs (AMD EPYC).", "r²SCAN+U single point with Berry-phase polarisation, 57 runs (44 atoms, 60 k-points, spin-polarised): 9.2 to 17 min each on 16 vCPUs, summing to 12 h.", "r²SCAN+U single point with Berry-phase polarisation, 10 runs (44 atoms, 60 k-points, spin-polarised): 1.9 to 2.7 min each on 16 vCPUs (AMD EPYC), summing to 24 min.", "HSE06 single point (44 atoms, 12 k-points, spin-polarised): 27 min on 16 vCPUs (AMD EPYC).", "HSE06 DFPT permittivity and Born charges with their ground state (44 atoms, 12 k-points, further k-points of its own for the field's response, spin-polarised): 21 min on 32 vCPUs (AMD EPYC).", "PBEsol+U single point, 2 runs (44 atoms, 24 k-points, spin-polarised): 34 to 43 s each on 16 vCPUs (AMD EPYC).", "PBEsol+U search for the lowest filling of the orbitals (44 atoms, 6 k-points, spin-polarised, light settings): 7.4 min on 4 vCPUs (AMD EPYC).", "PBEsol+U relaxation (44 atoms, 24 k-points, spin-polarised, 6 steps): 46 s on 16 vCPUs (AMD EPYC).", "PBEsol+U single point (44 atoms, 72 k-points, spin-polarised): 71 s on 16 vCPUs (AMD EPYC).", "PBEsol+U single point with band energies, 3 runs (44 atoms, 72 k-points, spin-polarised): from 84 s (bands at 34 k-points) to 1.9 min (bands at 72 k-points) on 16 vCPUs (AMD EPYC), summing to 5.1 min.", "PBEsol+U DFPT Γ-point phonons, permittivity and Born charges with their ground state, unfinished (44 atoms, 36 k-points, spin-polarised): 15 h on 16 vCPUs (AMD EPYC).", "Together these used 495 vCPU-hours."]}}